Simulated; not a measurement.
{"formula": "SmZnSn", "space_group": "P6_3/mmc", "property": "electric field gradients and quadrupole couplings", "method": {"name": "r²SCAN", "program": "our DFT code", "known_error": "In our tests on 74 crystals, 83 quadrupole couplings of various elements lay typically 10% from the measured ones, and within 25% four times in five, though small ones can be far off."}, "notes": ["The gradients are for atoms at rest. Vzz is the tensor's principal value of largest size. A coupling is the size of eQVzz/h, for the isotope's tabulated quadrupole moment Q (Stone, IAEA, INDC(NDS)-0833, 2021). A site's number counts its element's sites in the structure's order.", "Spin–orbit coupling is left out, which can move the gradients at and beside Sn. In our tests it moved some heavy elements' by next to nothing, and Bi's in Bi₂Se₃ by over half.", "In our tests on five metals of lanthanides with 4f in the core, each relaxed in both codes, our DFT code's and VASP's gradients at atoms other than the lanthanide and Pt differed by up to a quarter, and small ones and their asymmetries by more.", "Any hyperfine field from the 4f moments of Sm is left out.", "The remaining notes are on the crystal's structure and ground state.", "Sm is calculated as trivalent, with its 4f electrons held in the core, so their moment and levels are left out. Its PAW file is pslibrary's, regenerated with an added f projector that was set by agreement with VASP.", "The ground state's values with spin–orbit coupling are our DFT code's without it, plus the changes that VASP finds in r²SCAN, since our DFT code can't add it with our PAW files that hold 4f electrons in the core."], "caution": "Some of these results are doubtful; see the notes after them.", "structure": {"cell": {"a": 4.498, "c": 16.429}, "sites": [["Sm", "2a", 0, 0, 0], ["Sm", "2b", 0, 0, 0.25], ["Zn", "4f", "1/3", "2/3", 0.159], ["Sn", "4f", "1/3", "2/3", 0.6157]], "relaxed_in": "r²SCAN", "starting_structure": "a calculated one from the Materials Project"}, "values": {"sites": {"Sm1": {"Vzz_1e21_V_per_m2": null}, "Sm2": {"Vzz_1e21_V_per_m2": null}, "Zn": {"Vzz_1e21_V_per_m2": 1.7, "asymmetry": 0.0, "Vzz_axis": "along c (towards a neighbouring Zn)", "isotope": "67Zn", "quadrupole_coupling_size_MHz": 5.02, "highest_NQR_line_MHz": 1.51}, "Sn": {"Vzz_1e21_V_per_m2": -4.74, "asymmetry": 0.0}}}, "ground_state": {"method": "r²SCAN", "program": "our DFT code", "energy_above_hull_meV_per_atom": 0, "magnetic_order_without_4f_moments": "none"}, "notes_on_the_results": {"notes": ["In 10²¹ V/m², Vzz comes out as −0.14 (asymmetry 0.00) at Sm1 and +1.46 (asymmetry 0.00) at Sm2. That isn't given as a value, since the 4f electrons are frozen as a round shell, which leaves out their own gradient.", "At Sn, a coarser mesh of k-points may change the gradient by up to a quarter, or by 0.04 × 10²¹ V/m² where it is small."]}, "run_times": {"this_property": ["Our DFT code, r²SCAN single point with electric field gradients (12 atoms, 784 k-points): 14 s on 16 vCPUs (AMD EPYC).", "Our DFT code, r²SCAN single point with electric field gradients (12 atoms, 363 k-points): 15 s on 4 vCPUs (AMD EPYC).", "Together these used 4.7 vCPU-minutes."]}}